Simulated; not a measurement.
{"formula": "LaCuAuSi2", "space_group": "I-4m2", "property": "Mössbauer parameters", "of": {"nucleus": "197Au"}, "method": {"name": "r²SCAN", "program": "dft", "known_error": "Those of linear gold(I) were 11 to 38% too small, and those of square-planar gold(III) up to 1.9 mm/s off, most of all where the measured one is near zero."}, "notes": ["Spin–orbit coupling is left out, which can move the gradients at and beside Au. In our tests it moved some heavy elements' by next to nothing, and Bi's in Bi₂Se₃ by over half.", "The line was fitted to shifts from −1.47 to +2.45 mm/s, so one outside that range may be further off."], "values": {"sites": {"Au": {"isomer_shift_mm_per_s": null, "quadrupole_splitting_mm_per_s": -1.23, "Vzz_1e21_V_per_m2": -11.6, "asymmetry": 0, "Vzz_axis": "along c"}}}, "structure": {"cell": {"a": 4.24, "c": 10.195}, "sites": [["La", "2a", 0, 0, 0], ["Cu", "2c", 0, 0.5, 0.25], ["Au", "2d", 0, 0.5, 0.75], ["Si", "4e", 0, 0, 0.3825]], "relaxed_in": "r²SCAN", "starting_structure": "a calculated one from the Open Quantum Materials Database"}, "ground_state": {"method": "r²SCAN", "program": "dft", "energy_above_hull_meV_per_atom": 0, "magnetic_order": "none"}, "notes_on_the_results": {"notes": ["The parameters are for atoms at rest. Velocities are for the γ ray of 77.3 keV. The splitting has the sign of eQVzz, for the ground level's tabulated quadrupole moment Q of +547 mb (Stone, IAEA, INDC(NDS)-0833, 2021).", "At Au the isomer shift comes out as +3.06 mm/s.", "By Löwdin's projections in the DFT code, Au's d orbitals hold 9.54 electrons, and dxy + dx²−y² − (dxz + dyz)/2 − dz² is +0.03, with z along the axis of Vzz. These counts move charge from anions to cations, so they compare only between sites with like neighbours, and to about 0.03 electron. A positive imbalance makes Vzz more positive, but uneven p orbitals, which aren't counted, often outweigh it.", "The isomer shift is against a source in Pt, from the density at the nucleus by a straight line that is fitted to the measured shifts of 12 sites. It misses those by nearly a fifth of their range, so the shift isn't given as a value."]}, "run_times": {"this_property": ["r²SCAN single point with electric field gradients (5 atoms, 4,608 k-points): 23 s on 4 vCPUs (Intel Xeon).", "r²SCAN single point with electric field gradients on a coarser k-mesh as a check (5 atoms, 2,025 k-points): 43 s on 4 vCPUs (Intel Xeon).", "r²SCAN single point (5 atoms, 972 k-points): 21 s on 4 vCPUs (AMD EPYC).", "Together these used 5.8 vCPU-minutes."]}}